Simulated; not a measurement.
{"film": "amorphous In–Ga oxide (In:Ga = 1:2)", "defect": "an added H₂ molecule", "series": "H₂ molecules in amorphous In–Ga oxide (In:Ga = 1:2), from site to site", "method": "Plane-wave PAW DFT in our DFT code, at the one k-point (¼, ¼, ¼) and at the film's own fixed lattice. r²SCAN found the structures, with the middle of a smooth cutoff at 330 eV in the searches and then at 540 eV. HSE06, DD-PBE0 and HISS are single points at those structures, at 510 eV. DD-PBE0 has 1/ε∞ = 0.284 of exact exchange, by the film's calculated ε∞, and HISS is a double range-separated hybrid. An even number of electrons was relaxed without spin, and then tested for a lower magnetic state in r²SCAN, but in the hybrids only at saddles with a narrow gap. \"HSE06, relaxed\" is no single point, but has each structure converged again in HSE06. At each charge DFT relaxed starting structures about the site, and for a full shell that stayed there a learned potential proposed more. The lowest form at the site was taken, which needn't be the lowest in the cell. Where hops were searched, it then settled, step by step, into any lower minimum that it reaches with its electrons kept, either over less than 0.2 eV or, if that minimum is no hop away, by a way no higher than its lowest hop. Values are for the settled form unless they say otherwise. Only intact H₂ was searched, and a split pair may lie lower. Its turning is treated as a harmonic vibration, which is crude in a wide void. A formation energy has the Fermi level at the conduction edge, counts O from ½O₂ and H from ½H₂ at rest, and has Kumagai and Oba's correction for a charge's images. A level (q/q′) is the Fermi level at which those charges tie. Levels are counted from the same method's conduction edge in the perfect cell, with its atoms at rest, so a negative one is in the gap and a positive one in the band. That edge is at Γ, from a 2×2×2 mesh. Electrons that spread over more than a quarter of the atoms are the band's, and give no value. Atoms' shares and charges, lengths and harmonic wavenumbers are r²SCAN's. A free energy adds the ideal gas and three modes for each atom that comes or goes, and no other change in the film's vibrations or edges. To see whether the glass itself had relaxed, each full shell's form was undone, with any missing O put back in the best of up to 25 holes. A form one hop away wasn't, and may include such a gain. It's the end of one of the lowest few hops, and others may end lower. In, Ga and Zn count as bonded to O within 2.65, 2.35 and 2.5 Å, and to H within 2.45, 2.2 and 2.25. A bond to O is broken or made if it passes that by 0.15 Å on both sides. Coordinates are in Å from the O, the vacant site, the H or the middle of two H.", "film's_making": "The film is modelled by 8 cubic, periodic and stoichiometric cells of 180 atoms, with no surface and no hydrogen of their own. A learned potential cooled each from a melt, at 10 K/ps from 1,900 to 700 K, at no pressure. r²SCAN relaxed the cells to zero pressure, though a cube keeps a shear stress of about 1 GPa, and aged them: it put a vacancy (neutral, and +2) or a proton at each O, or a hydride beside each metal atom, relaxed, undid that and relaxed again, and kept any form that was over 0.04 eV lower with no O–O or metal–metal bond. A wider search can still find lower ones. A sputtered or ALD film isn't made so, and its structure may differ.", "known_errors": "At 34 sites r²SCAN's search was repeated with twice the effort and another seed. Of their 60 forms, 49 kept their energy within 0.05 eV. Seven came out lower, by up to 0.4 eV (about 30% of r²SCAN's gap), and four higher, by up to 0.75. Forms in five compositions were relaxed again in cells eight times as large, in r²SCAN at the lower cutoff and with no new search. Some bare vacancies then gave their electrons to the band, and fell by 0.4 to 1.5 eV (30% of r²SCAN's gap or more), so the small cell can hold forms that a film wouldn't. They were all three neutral ones whose filled level lay within 0.3 eV of the conduction edge, three of 13 from there to 0.7, and seven of nine at +1 within 0.6, but none of 13 deeper forms. With electrons kept at the defect, 39 levels moved by 0.05 eV (root mean square; 4% of that gap), and 81 formation energies by 0.06, but 20 others, in which more than five atoms move over 0.5 Å, by 0.18 (15%). At the same structures, 16 r²SCAN levels differed in VASP by 0.04 eV, and 40 formation energies by 0.07 (root mean squares; 3 and 5% of the gap). From each method's conduction edge, 29 levels lay on average 0.57 eV higher in r²SCAN than in the RPA with G₀W₀'s edge, and 0.40 higher in HSE06 (19 and 14% of G₀W₀'s gap). DD-PBE0's and HISS's differed from the RPA's by 2 and 5% of it (root mean squares), though their gaps are 17% wider.", "lab_check": "We found no measured energy of H₂ in such a film, so that is unchecked. In crystalline ZnO, r²SCAN's harmonic H–H stretch was 1.4% under the one that measured lines imply.", "cell": {"atoms": "In24 Ga48 O108", "side_Å": 13.18, "film's_density_g/cm³": 5.82}, "site": "cell 8, site 87, an O that was chosen beside its cell's widest void", "cell's_gap_eV": {"r²SCAN": 1.74, "HSE06": 2.8, "DD-PBE0": 3.84, "HISS": 3.78, "HSE06, relaxed": 2.84}, "charges": [{"charge": "0", "starting_structures": "33, of which 6 went to another place or bonding", "hydrogen_is": "H₂", "hydrogen": [{"nearest_O_Å": 2.305, "its_metals": "In at 2.43 Å (5 O)", "other_H_Å": 0.749, "Bader_charge_e": -0.01}, {"nearest_O_Å": 2.298, "other_H_Å": 0.749, "Bader_charge_e": 0.0}], "from_the_chosen_site_Å": 2.51, "film's_change": {"furthest_move": "O by 0.17 Å"}, "atoms_within_3.5_Å_xyz": "H 0.06 -0.11 0.35; H -0.06 0.11 -0.35; In 1.70 -1.67 -0.55; O 0.01 2.39 -0.68; O -1.82 0.73 1.63; O 1.37 -1.63 1.49; O -2.42 -0.63 -1.17; O 2.59 0.21 -0.98; In 1.98 2.03 -0.06; O -0.61 -2.79 0.06; Ga -1.25 -1.93 -1.81; O 0.56 -1.81 -2.24; Ga -2.89 -0.28 0.56; O 0.96 2.20 1.79; In -0.98 2.70 1.16; In -0.55 -2.41 2.07", "H's_wavenumbers_cm⁻¹": [4265, 650, 626, 567, 484, 314], "formation_energy_eV": {"r²SCAN": 0.25, "HSE06": 0.36, "DD-PBE0": 0.34, "HISS": 0.29, "HSE06, relaxed": 0.36}, "to_add_for_a_free_energy_eV": {"for its H, against 0.05 bar of H₂": {"100 °C": 0.64, "250 °C": 0.86, "400 °C": 1.08}}}], "note_on_the_runs": "A run of rough relaxations has up to four, with the time of all and the steps of the longest.", "run_times": ["rough r²SCAN relaxations of a search, in our DFT code, 11 runs (180 to 182 atoms): 41 to 499 s each on 8 vCPUs (AMD EPYC).", "relaxations with a learned potential, and not DFT (182 atoms): 7 s on one shared H100.", "r²SCAN relaxation and single point, in our DFT code, 2 runs (180 to 182 atoms): 244 to 248 s each on 8 vCPUs (AMD EPYC).", "single points in HSE06, DD-PBE0, HISS, with the search for lower states, in our DFT code (182 atoms): 46 s on one H100.", "HSE06 relaxation and single point, in our DFT code (182 atoms): 36 s on one H100.", "r²SCAN force constants by finite differences, in our DFT code (182 atoms): 418 s on 8 vCPUs (AMD EPYC).", "the molecule H₂ in each method, in our DFT code (2 atoms): 43 s on one H200.", "single points in HSE06, DD-PBE0, HISS, with the search for lower states, in our DFT code (180 atoms): 38 s on one H200.", "HSE06 relaxation and single point, in our DFT code (180 atoms): 19 s on one H200.", "single points in r²SCAN, HSE06, DD-PBE0, HISS, with the search for lower states, in our DFT code (180 atoms): 131 s on one H200.", "single points in HSE06, with the search for lower states, in our DFT code (180 atoms): 2,797 s on 32 vCPUs (Intel Xeon)."]}